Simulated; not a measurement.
{"formula": "K2P3", "space_group": "Fmmm", "property": "refractive index and optical absorption", "method": {"name": "r²SCAN+rVV10 by independent particles, moved to HSE06's gap, without excitons, local fields, phonons or spin–orbit coupling", "program": "dft", "known_error": "In our tests on 54 crystals with direct gaps over 1.2 eV, it missed the refractive index measured below the gap by 3% on average, while Abbe numbers were about a quarter too high, and absorption near the edge was often only half the measured."}, "notes": ["Local fields, which are strong in a molecule or a molecular ion, would lower the index most along its bonds, and can halve the birefringence.", "The onsets share the error of HSE06's gap. In our tests on 150 semiconductors to which it gave 1 to 4 eV, HSE06 missed the measured gap by 0.3 eV on average, and was up to about 1 eV too narrow in ionic ones.", "Coordinates of k are in the reciprocal axes of the conventional cell."], "caution": "The crystal's structure or ground state is in some doubt; see the notes after the results.", "structure": {"cell": {"a": 8.529, "b": 9.279, "c": 14.135}, "sites": [["K", "8f", 0.25, 0.25, 0.25], ["K", "8h", 0, 0.2275, 0], ["P", "8i", 0, 0, 0.3467], ["P", "16n", 0.2184, 0, 0.4238]], "relaxed_in": "r²SCAN+rVV10", "starting_structure": "a calculated one from the Materials Project"}, "values": {"refractive_index_at_long_wavelengths": 2.51, "electronic_permittivity": 6.32, "refractive_index_at_589_nm": 3.27, "refractive_index_at_589_nm_by_polarisation": {"along a": 3.2, "along b": 2.3, "along c": 4.18}, "birefringence_at_long_wavelengths": 0.745, "birefringence_at_589_nm": 1.875, "abbe_number": null, "onset_of_direct_absorption_at_1_per_μm_eV": 1.69, "onset_above_band_gap_eV": 0.41, "onset_of_direct_absorption_at_10_per_μm_eV": 2.11, "direct_absorption_at_589_nm_per_μm": 9.9, "efficiency_of_an_ideal_solar_cell_0.5_μm_thick_by_direct_absorption_percent": 20.9}, "ground_state": {"method": "r²SCAN+rVV10", "program": "dft", "energy_above_hull_meV_per_atom": 0, "magnetic_order": "none"}, "notes_on_the_results": {"notes": ["Every transition is moved up by 0.41 eV, which makes the least direct gap 1.28 eV, as in HSE06. That is also its band gap.", "The transition across r²SCAN+rVV10's least direct gap, at the zone-boundary point k = (0, 1, 0), is weak: its Kane energy 2|p|²/m is 0.02 eV, as a mean over polarisations (0.00 along a, 0.06 along b and 0.00 along c). The first transition at that point whose mean Kane energy is 1 eV or more lies 0.41 eV higher.", "Direct absorption that is under 1 per μm, but can still matter in a thick piece, begins at the least direct gap of 1.28 eV.", "Some polarisation reaches 1 per μm at 1.67 eV, and at 2.11 eV all of them do, a spread of 0.44 eV. By axis, it is first reached at 1.67 eV along a, 1.96 eV along b and 2.11 eV along c.", "Up to 8 eV, the mean ε₂, smoothed, has peaks of 9.3 at 2.4 eV, 6.3 at 4.3 eV, 9.7 at 5.9 eV and 6.5 at 7.7 eV.", "Light of 589 nm lies above the direct gap, so the index there is the real part of a complex one, which we haven't tested and which can change fast with the wavelength. The mean index doesn't rise from 656 nm to 486, where it is 3.06 and 2.39, so it has no Abbe number.", "Sunlight (AM1.5G) offers 36.3 mA/cm² above the band gap of 1.28 eV, of which a film 500 nm thick on a mirror, with no reflection at its front, absorbs 23.3. With only the radiative loss of a perfect absorber with that gap, a film's efficiency would be 20.9%.", "The remaining notes are on the crystal's structure and ground state.", "At its size, the gap in r²SCAN+rVV10 is typically 20 to 40% too narrow, by our tests, and can be under half the real one."]}, "run_times": {"this_property": ["HSE06 single point with band energies (10 atoms, 75 k-points, bands at 4 k-points): 1.7 min on 16 vCPUs (AMD EPYC).", "r²SCAN+rVV10 single point with independent-particle optics, 2 runs (10 atoms, 128 k-points): 29 s (1 k-point for the optics, 16 empty bands) and 4.5 min (51 empty bands) on 4 vCPUs.", "Together these used 48 vCPU-minutes."]}}